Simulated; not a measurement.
{"formula": "InAs", "space_group": "P6_3mc", "property": "point defect", "of": {"defect": "Ni on In's site"}, "method": {"name": "r²SCAN+rVV10 supercell at one k-point, searched from several starting structures in PBEsol, corrected for its size, and set against HSE06's band edges", "program": "VASP 6.6.1, with our DFT code for the band edges and the permittivity, and pydefect 0.10.1 for the correction", "known_error": "Twenty-nine levels of Ti to Cu, nearly all in tetrahedral semiconductors, were 0.2 eV from measured ones on average, but both in gaps of over 3.5 eV were 0.8 too high; formation energies were 0.5 eV off for Schottky and Frenkel pairs, nearly all in halides, and a like calculation of neutral oxygen vacancies was 0.8 eV off."}, "notes": ["Where Ni has a partly filled d or f shell, its levels are less sure, since r²SCAN misplaces such a shell."], "caution": "Some of these results are doubtful; see the notes after them.", "structure": {"cell": {"a": 4.291, "c": 7.054}, "sites": [["In", "2b", "1/3", "2/3", 0], ["As", "2b", "1/3", "2/3", 0.3743]], "relaxed_in": "r²SCAN+rVV10", "starting_structure": "a calculated one from the Open Quantum Materials Database"}, "values": {"host_band_gap_eV": 0.47, "stable_charges": [0, -1], "transition_levels": [{"charges": "0/-1", "above_valence_band_eV": 0.26, "below_conduction_band_eV": 0.21}], "formation_energy_with_fermi_level_at_valence_band_top_eV": {"+2": 2.34, "0": 1.76, "-1": 2.02, "-2": 3.07}, "formation_energy_with_fermi_level_in_mid_gap_eV": 1.76, "growth_for_these_energies": {"favours_the_defect": "most", "chemical_potentials_from_elements_at_0_K_eV": {"Ni": -0.37, "In": -0.44}, "in_equilibrium_with": ["solid NiAs₂ from the Materials Project", "solid Ni₁₁As₈ from the Materials Project"]}, "unpaired_electrons": {"0": 3, "-1": 2}, "capture_of_a_carrier": {"charge_before": -1, "captures": "hole", "zero_phonon_line_eV": 0.26, "relaxation_energy_eV": 0.1, "mean_phonon_energy_meV": 16, "huang_rhys_factor": 6.4, "classical_barrier_to_nonradiative_capture_eV": 0.06, "emission_peak_if_radiative_eV": null, "emission_width_at_300_K_eV": null}}, "ground_state": {"method": "r²SCAN+rVV10", "program": "our DFT code", "energy_above_hull_meV_per_atom": 7, "magnetic_order": "none"}, "notes_on_the_results": {"notes": ["Charges from +3 to −3 were calculated, in a supercell of 48 atoms whose images lie 11.1 Å apart. There, at one mean-value k-point, away from Γ, VASP relaxed 30 defect structures with PBEsol, and then, with r²SCAN+rVV10, the best at each charge that the defect held. A relaxation stops, often at its first step in the second functional, once it is predicted to gain under 4 meV more in the first or 8 meV in the second, and that gain is counted. One that runs out of steps may have up to 50 meV left. The size correction (after Kumagai and Oba) uses a static permittivity of 13.1 to 14.5 by axis, from our DFT code's perturbation theory with r²SCAN. That functional gives this crystal a direct gap of only 0.21 eV, so the permittivity is a rough one, from a coarse k-mesh that avoids the points of high symmetry.", "Aligned by the mean electrostatic potential, HSE06's valence-band top lies 0.14 eV below r²SCAN+rVV10's, and its conduction-band bottom 0.15 eV above r²SCAN+rVV10's, whose gap is 0.18 eV with the supercell's settings. Unless it is said below, a deep level stays put while those edges move, so its depth changes by that edge's shift.", "No positive state was found to be stable in the gap (though the crossing (+1/0) lies only 0.14 eV inside the valence band).", "At a charge of −1, with two unpaired electrons and 73% of the atoms' spin on one Ni, it has 4 As at 2.38 Å, where In had 4 As at 2.63 Å. At a charge of 0, with three unpaired electrons and 56% of the atoms' spin on one Ni, it has 4 As at 2.35 Å, where In had 4 As at 2.63 Å.", "At a charge of −1 the defect can capture a hole from the valence-band top, which frees 0.26 eV. The atoms then move, by 2.7 amu^½ Å in mass-weighted distance, and give 0.10 eV to phonons, so the emission peaks at 0.16 eV. Of that relaxation, 0.02 eV is the correction for the cell's size, mostly for the ions' polarisation beyond it. The motion and its forces are only those within the cell. By the forces that set off that motion, the phonons' mean energy is 16 meV, and so the Huang–Rhys factor is 6.4. That makes the band 0.10 eV wide at half its height in the cold, and 0.18 eV at 300 K. The two states' parabolas cross 0.06 eV up, which is the classical barrier to capture without light. Any error in HSE06's gap passes into these energies. Stiff modes rule the phonons' mean energy, so the Huang–Rhys factor is a lower bound. This isn't the light of a transition within Ni's own d or f shells, which wasn't calculated. By these energies so much of what the capture frees goes to phonons that it would hardly give light, so its peak and width are only for information. In our tests in GaN, this method's emission peaks were 0.15 to 0.9 eV too low.", "These numbers aren't settled, and are only for information. With the Fermi level at the valence-band top, the formation energy came out at 1.90 eV at a charge of +1.", "With the Fermi level at the valence-band top, the formation energy is 3.60 eV at a charge of +3 and 4.67 eV at −3. By these runs those charges are never stable, and in a larger cell the defect may not keep them.", "At a charge of +2, where it isn't stable, the last carriers may be the band's own, which only so small a cell holds near the defect. Only the nearest neighbours are listed, so longer bonds may be left out.", "The remaining notes are on the crystal's structure and ground state.", "The crystal lies 7 meV per atom above another structure of this formula, a measured one (COD 1537448) in space group F-43m.", "In r²SCAN+rVV10, a gap as narrow as this crystal's is often half the real one, or less."]}, "run_times": {"this_property": ["Our DFT code, r²SCAN single point, 2 runs (4 atoms): 6 s (108 k-points) and 10 s (486 k-points) on 4 vCPUs (Intel Xeon).", "Our DFT code, r²SCAN single point with band energies, 3 runs (4 atoms): from 6 s (245 k-points, bands at 3 k-points) to 14 s (245 k-points, bands at 112 k-points) on 4 vCPUs, summing to 28 s.", "Our DFT code, HSE06 single point (4 atoms, 196 k-points): 16 s on 16 vCPUs (AMD EPYC).", "Our DFT code, HSE06 single point with band energies (4 atoms, 196 k-points, bands at 3 k-points): 43 s on 16 vCPUs (AMD EPYC).", "Our DFT code, r²SCAN DFPT permittivity and Born charges with their ground state (4 atoms, 75 k-points): 95 s on 4 vCPUs (AMD EPYC).", "Our DFT code, r²SCAN DFPT Γ-point phonons with their ground state (4 atoms, 75 k-points): 3.8 min on 4 vCPUs (AMD EPYC).", "pydefect, finite-size charge corrections, 34 runs: 2 to 4 s each on 4 vCPUs (Intel Xeon), summing to 74 s.", "Its runs, timed or not, include those on the perfect crystal, and any on an element, but not those behind its hull of competing phases."]}}